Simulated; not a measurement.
{"material": "amorphous Ba₂La₂O₅ on 4H-SiC", "family": "amorphous insulators on GaN and silicon carbide", "design": {"channel": "4H-SiC", "host": "Ba", "guest": "La", "share": 0.5, "nitrogen": 0}, "what": "one cell of amorphous Ba₂La₂O₅", "formula": "Ba20La20O50", "method": "Quenched from the melt with the learned potential PET-MAD, which also gave the vibrations, and relaxed with its cell in r²SCAN (our DFT code). The gap with vibrations is from one snapshot, so its difference from the gap at rest is noisy. A gap is at Γ. It passes over one filled level for every 20 anions, and up to as many empty ones that are spread over fewer than ten atoms. The optical permittivity is from r²SCAN in VASP.", "check_against_measurements": {"summary": "Barriers for holes were compared with 18 photoemission values from three groups, mostly of simple oxides on GaN. A change of insulator within one group's values was 0.63 eV off, against 1.03 eV for predicting no change, but among the metal oxides alone it was hardly better than predicting no change. Barriers for electrons failed the same check (1.6 eV off, no better than no change), and oxynitrides, the interface's own dipole and the other properties are unchecked.", "properties": {"barrier for holes": {"bar": "missed, with an error in a change of 0.63 eV, where 0.5 was allowed and predicting no change gives 1.03", "least_change_taken_as_resolved": "0.65 eV"}}, "failed": {"barrier for electrons": "an error in a change of 1.63 eV, against a bar of 0.50 and 1.60 for predicting no change"}}, "known_limit": "Against 12 measured cases on GaN and SiC, ten of this method's conduction edges were within about 0.8 eV, as often high as low. MgO's was about 3 eV too low, and that of an oxide of Al and Ti 1.5 eV too high. So a change in the barrier for electrons between insulators was no better than predicting none.", "caveats": ["By our own rule, a cell is partly crystallised if its cations' strongest Bragg peak is over half a perfect crystal's. Glassy ones have 0.15 to 0.4 of it, and some lie between.", "The hybrid's gaps of these glasses can miss those of real films by about 2 eV either way. Silica's is 9.9 eV against a measured 8.9 (Afanas'ev and Stesmans, 2000), and MgO's barriers on GaN are 2.3 eV for holes and 0.1 for electrons, against a measured 1.2 and 2.8 (Supardan and colleagues, 2019)."], "quench_ps": 13.8, "partly_crystallised": false, "density_g_cm3": 5.013, "optical_permittivity_zz": 3.473, "gap_ev": {"r2scan": 2.522, "hse06": 3.378, "dielectric_dependent_pbe0": 4.393, "dielectric_dependent_pbe0_with_vibrations": 4.203}, "cations": {"Ba": {"anions_around": 5.15, "median_bond_angstrom": 2.69}, "La": {"anions_around": 5.35, "median_bond_angstrom": 2.398}}, "largest_force_left_ev_angstrom": 0.044, "structure_from_learned_potential": {"lattice_angstrom": [[12.883, 0.0, 0.0], [0.0, 12.883, 0.0], [0.0, 0.0, 12.883]], "sites_fractional": [["Ba", 0.9653, 0.3353, 0.602], ["Ba", 0.9706, 0.3149, 0.0891], ["O", 0.3894, 0.4218, 0.2158], ["O", 0.6631, 0.3887, 0.8888], ["Ba", 0.2186, 0.164, 0.5808], ["O", 0.7284, 0.5355, 0.4238], ["La", 0.0945, 0.3032, 0.3436], ["O", 0.7641, 0.2902, 0.4873], ["Ba", 0.9371, 0.8701, 0.93], ["La", 0.7237, 0.4188, 0.0615], ["O", 0.0449, 0.1775, 0.4712], ["O", 0.1994, 0.5434, 0.7359], ["Ba", 0.2803, 0.4808, 0.5498], ["La", 0.9937, 0.8624, 0.5219], ["O", 0.6167, 0.7385, 0.2669], ["O", 0.2589, 0.5018, 0.0161], ["O", 0.0801, 0.6772, 0.8952], ["Ba", 0.0513, 0.6167, 0.3807], ["O", 0.8757, 0.7288, 0.1497], ["O", 0.0849, 0.4371, 0.2086], ["La", 0.8315, 0.3886, 0.3504], ["O", 0.9117, 0.2385, 0.2774], ["O", 0.0892, 0.8202, 0.3761], ["O", 0.1906, 0.1664, 0.2647], ["O", 0.8215, 0.0095, 0.8293], ["O", 0.2458, 0.319, 0.444], ["O", 0.1581, 0.9604, 0.5324], ["O", 0.857, 0.7402, 0.4156], ["La", 0.6221, 0.4323, 0.5406], ["O", 0.9488, 0.9719, 0.0959], ["Ba", 0.258, 0.7759, 0.4869], ["La", 0.4329, 0.4513, 0.0436], ["La", 0.2701, 0.6207, 0.8842], ["Ba", 0.097, 0.3999, 0.8496], ["O", 0.0894, 0.2341, 0.9524], ["Ba", 0.7228, 0.1844, 0.8709], ["O", 0.4477, 0.5623, 0.867], ["O", 0.8636, 0.2889, 0.7758], ["O", 0.8497, 0.9803, 0.5561], ["La", 0.2362, 0.5314, 0.207], ["O", 0.2567, 0.5884, 0.3831], ["Ba", 0.0035, 0.1275, 0.8002], ["La", 0.4264, 0.9865, 0.6181], ["O", 0.6774, 0.5261, 0.6784], ["O", 0.6766, 0.7681, 0.5971], ["O", 0.9605, 0.9911, 0.3446], ["La", 0.872, 0.119, 0.4379], ["Ba", 0.2955, 0.1941, 0.8823], ["O", 0.2901, 0.0224, 0.9763], ["O", 0.167, 0.9285, 0.2032], ["O", 0.7701, 0.2431, 0.055], ["O", 0.7179, 0.0621, 0.359], ["O", 0.0965, 0.703, 0.5593], ["La", 0.7568, 0.9172, 0.6904], ["O", 0.408, 0.0966, 0.4749], ["Ba", 0.1291, 0.0743, 0.0758], ["La", 0.2573, 0.9203, 0.845], ["O", 0.5483, 0.3095, 0.6461], ["Ba", 0.6879, 0.8781, 0.4162], ["Ba", 0.3653, 0.2332, 0.3197], ["La", 0.5181, 0.4089, 0.7927], ["Ba", 0.5413, 0.7209, 0.083], ["O", 0.438, 0.3199, 0.9228], ["O", 0.1307, 0.693, 0.171], ["La", 0.7681, 0.6495, 0.2694], ["O", 0.6065, 0.0053, 0.6325], ["O", 0.925, 0.5252, 0.6796], ["O", 0.0912, 0.9648, 0.8728], ["La", 0.0451, 0.6531, 0.7198], ["O", 0.9811, 0.4315, 0.4301], ["Ba", 0.4766, 0.5824, 0.3256], ["O", 0.9003, 0.7755, 0.6721], ["La", 0.1389, 0.0182, 0.3629], ["O", 0.3782, 0.6762, 0.1754], ["O", 0.5883, 0.5372, 0.104], ["O", 0.8223, 0.4865, 0.1962], ["O", 0.475, 0.5375, 0.5337], ["La", 0.2597, 0.8012, 0.1233], ["Ba", 0.5156, 0.6786, 0.6766], ["La", 0.9929, 0.849, 0.2238], ["Ba", 0.992, 0.5963, 0.0628], ["O", 0.3153, 0.7816, 0.9534], ["Ba", 0.6039, 0.1581, 0.5117], ["O", 0.3218, 0.0612, 0.7395], ["O", 0.8802, 0.4589, 0.965], ["O", 0.3819, 0.8186, 0.6421], ["La", 0.8085, 0.4542, 0.8], ["Ba", 0.8079, 0.0892, 0.1767], ["O", 0.1235, 0.2723, 0.7137], ["La", 0.8015, 0.6479, 0.5713]]}, "structure_after_r2scan": {"lattice_angstrom": [[12.755, 0.159, -0.371], [0.159, 12.9, -0.383], [-0.371, -0.383, 12.756]], "sites_fractional": [["Ba", 0.9962, 0.3438, 0.6034], ["Ba", 0.9637, 0.304, 0.0871], ["O", 0.3912, 0.4086, 0.2306], ["O", 0.6666, 0.389, 0.8619], ["Ba", 0.2333, 0.1661, 0.5869], ["O", 0.7069, 0.5401, 0.4085], ["La", 0.0888, 0.3, 0.3435], ["O", 0.7409, 0.3033, 0.4746], ["Ba", 0.9549, 0.8685, 0.9191], ["La", 0.7222, 0.4133, 0.0424], ["O", 0.0443, 0.1795, 0.4711], ["O", 0.2037, 0.5477, 0.7401], ["Ba", 0.2779, 0.499, 0.5469], ["La", 0.9849, 0.8618, 0.516], ["O", 0.5995, 0.7466, 0.2572], ["O", 0.2518, 0.4733, 0.0079], ["O", 0.076, 0.6688, 0.9004], ["Ba", 0.0423, 0.6148, 0.3704], ["O", 0.8633, 0.7236, 0.1499], ["O", 0.081, 0.4314, 0.2102], ["La", 0.8198, 0.3893, 0.345], ["O", 0.9055, 0.234, 0.2772], ["O", 0.0854, 0.8159, 0.3749], ["O", 0.1926, 0.1613, 0.2738], ["O", 0.8433, 0.0124, 0.8294], ["O", 0.2415, 0.3254, 0.4527], ["O", 0.1487, 0.9638, 0.5392], ["O", 0.8494, 0.7367, 0.4122], ["La", 0.6097, 0.4409, 0.5308], ["O", 0.953, 0.9688, 0.0939], ["Ba", 0.2542, 0.7844, 0.5025], ["La", 0.4356, 0.4482, 0.0619], ["La", 0.2656, 0.615, 0.9031], ["Ba", 0.1009, 0.3975, 0.8708], ["O", 0.0896, 0.2254, 0.958], ["Ba", 0.7224, 0.1776, 0.8431], ["O", 0.4514, 0.5628, 0.897], ["O", 0.8717, 0.2787, 0.7437], ["O", 0.8357, 0.987, 0.5479], ["La", 0.2335, 0.5176, 0.2075], ["O", 0.2564, 0.5993, 0.3762], ["Ba", 0.0175, 0.121, 0.7909], ["La", 0.4477, 0.9911, 0.6435], ["O", 0.6799, 0.5409, 0.6669], ["O", 0.6639, 0.7834, 0.5917], ["O", 0.9514, 0.9871, 0.3462], ["La", 0.8649, 0.1241, 0.4339], ["Ba", 0.3013, 0.2018, 0.8971], ["O", 0.3118, 0.0347, 0.9848], ["O", 0.1683, 0.9215, 0.2092], ["O", 0.7631, 0.24, 0.0446], ["O", 0.7121, 0.0662, 0.3453], ["O", 0.0982, 0.7016, 0.5588], ["La", 0.7637, 0.9231, 0.6872], ["O", 0.4181, 0.0873, 0.4957], ["Ba", 0.1422, 0.0667, 0.0777], ["La", 0.2817, 0.9205, 0.8529], ["O", 0.5325, 0.3245, 0.6296], ["Ba", 0.6859, 0.8834, 0.3974], ["Ba", 0.3666, 0.2322, 0.3335], ["La", 0.5041, 0.4115, 0.7932], ["Ba", 0.5239, 0.7079, 0.0552], ["O", 0.4583, 0.3232, 0.928], ["O", 0.1292, 0.6848, 0.1649], ["La", 0.7487, 0.6427, 0.2522], ["O", 0.6209, 0.0445, 0.6876], ["O", 0.9218, 0.5331, 0.6733], ["O", 0.1095, 0.9574, 0.8724], ["La", 0.0463, 0.6544, 0.7178], ["O", 0.9745, 0.4326, 0.4287], ["Ba", 0.4808, 0.5947, 0.3268], ["O", 0.8997, 0.782, 0.6673], ["La", 0.1319, 0.0189, 0.3703], ["O", 0.3744, 0.6357, 0.1492], ["O", 0.5981, 0.534, 0.1186], ["O", 0.826, 0.4814, 0.188], ["O", 0.4668, 0.5606, 0.536], ["La", 0.262, 0.7865, 0.1414], ["Ba", 0.522, 0.6871, 0.6844], ["La", 0.9887, 0.8459, 0.2169], ["Ba", 0.9791, 0.5905, 0.0596], ["O", 0.324, 0.7811, 0.9711], ["Ba", 0.6093, 0.1607, 0.527], ["O", 0.3343, 0.0676, 0.7496], ["O", 0.8811, 0.4452, 0.9516], ["O", 0.3828, 0.8339, 0.6822], ["La", 0.8103, 0.4425, 0.7782], ["Ba", 0.8015, 0.0866, 0.1635], ["O", 0.1474, 0.2694, 0.7308], ["La", 0.7931, 0.6525, 0.5631]]}, "run_times": ["r²SCAN and HSE06 on the channel's crystal in our DFT code (8 atoms): 8 s on 16 vCPUs (Intel Xeon).", "melt, quench and vibrations of the glass with PET-MAD, 6 runs (90 atoms): 2,168 to 2,321 s each on 4 vCPUs (AMD EPYC).", "r²SCAN relaxation of the glass in our DFT code, 6 runs (90 atoms): 273 to 904 s each on 16 vCPUs (AMD EPYC, Intel Xeon).", "levels of the glass in our DFT code, once with HSE06 and twice with dielectric-dependent PBE0, 6 runs (90 atoms): 292 to 607 s each on 16 vCPUs (AMD EPYC, Intel Xeon).", "melt and quench of the insulator on the channel with PET-MAD, 10 runs (261 atoms): 976 to 1,851 s each on 16 vCPUs (AMD EPYC).", "r²SCAN relaxation of the stack in our DFT code, 10 runs (357 atoms): 271 to 457 s each on 16 vCPUs (AMD EPYC, Intel Xeon)."]}